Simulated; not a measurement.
{"material": "amorphous SiO₂/largely crystalline HfO₂ with an oxide layer of 75% Tc and 25% Na", "family": "dipole layers between amorphous silica and largely crystalline hafnia", "design": {"dopant": "Na", "codopant": "Tc", "share": 75}, "added_cations_1e14_per_cm2": {"Na": 1.81, "Tc": 5.44}, "method": "Learned potentials made this structure. NEP89 quenched the two films, and PET-MAD relaxed them, and then, with every mass set to 25 u, melted the middle of the stack at 5000 K, held it at 3200 K for 4.5 ps, cooled it to 1400 K in 9 ps and then to 100 K, and relaxed it. r²SCAN at 500 eV (PAW, Γ point, dipole correction) then relaxed it for up to 12 steps, towards 0.12 eV/Å. Atoms tagged 0 stayed where the potentials put them, and those tagged 2 moved as one body. The undoped stacks' and crystalline oxides' values were calculated beforehand in the DFT code, with the same PAW files. A threshold shift is the vacuum step of a blank, which is the same stack with a layer of HfO₂, less this stack's. In trials with Tc alone, no chain of bonds joined the silica to the hafnia in 8 of 11 cells. The shift of such a cell is that of two separate faces with the oxide between them, and not of a bonded gate stack.", "check_against_measurements": "This method missed its check: for six elements, differences between mean shifts were 0.32 V off, where 0.25 was allowed and predicting no change gives 0.44. That supports a large change's direction, and not its size. The other quantities are unchecked. No measured shift was compared for Na. No measured shift was compared for Tc.", "limits": "There is no silicon channel, gate metal or fixed charge, and the layer was put at the interface by hand. The potentials have no explicit long-range electrostatics. PET-MAD's energies favour large dipoles more than r²SCAN's do, so it probably exaggerates differences between layers. The slab's free faces can set its gap. The melt's height is fixed by an assumed volume for each oxide, which the added thickness mostly repeats.", "note": "This is one small glass. Its step scatters from glass to glass by 0.6 to 1.2 V, depending on the layer, so only the mean of many is a prediction. A state's shares are as the DFT code divides it among the atoms, and another division would give other shares.", "zero_of_the_shifts": "The blank only adds HfO₂ to HfO₂, which should shift nothing, yet its vacuum step lies 0.26 ± 0.05 V from that of the stack with no layer, for an unknown cause. So the zero of these shifts is unsure by about that much, and those from the blank were mostly more negative than the measured ones.", "r2SCAN": {"vacuum_step_hafnia_less_silica_eV": -0.705, "slab_gap_eV": 1.916, "highest_filled_state_shares": {"O": 0.95, "Si": 0.0, "Hf": 0.05, "Tc": 0.0, "Na": 0.0}, "lowest_empty_state_shares": {"O": 0.47, "Si": 0.0, "Hf": 0.02, "Tc": 0.51, "Na": 0.0}, "threshold_shift_V": -0.091, "largest_force_left_eV_per_angstrom": 0.117, "dopants": {"Na": {"effective_coordination_number": 5.06, "oxygen_bond_angstrom": 2.417, "share_of_its_oxygens_on_Si": 0.18, "share_of_its_oxygens_on_Hf": 0.36}, "Tc": {"effective_coordination_number": 3.92, "oxygen_bond_angstrom": 1.719, "share_of_its_oxygens_on_Si": 0.0, "share_of_its_oxygens_on_Hf": 0.38}}, "Si_O_Si_bridges": 48, "oxygens_on_one_Si": 0, "O_O_bonds": 0}, "structure_from_the_learned_potentials": {"cell_angstrom": [10.5, 10.5, 31.0], "elements": "O Si O O Si O O O Si O O O Si Si O O Si O O Si Si Si O O O O O O O Si Si O O Si O Si Si O Si O O O O O O O Si O O Si O Si O Si O Si O O O Si O O O Si O O Si Si O O O O O O Hf O O Hf O Hf O Hf O O Hf O O O O O O Hf O O Hf Hf O O Hf O Hf O O O O O O Hf Hf Hf O Hf O Hf Hf O Hf O O O O Hf O O O Hf Hf O O Hf O O O Hf O O Hf O O O Hf O O O O O Tc Na O Na O O O Tc O O O O O Tc O O O O O O O O Tc O Tc Tc O O", "tags": "111010011110011110000000011011011100110100001000111110100110100100001011222122221211212122112121111122112111112221121122112212211222121112221221111111111111111111111111111111", "positions_angstrom": [[0.432, 8.431, 12.231], [9.741, 9.453, 11.833], [5.984, 6.194, 8.946], [5.727, 4.44, 7.173], [4.13, 8.177, 11.54], [9.86, 3.636, 5.773], [4.069, 10.345, 7.512], [7.561, 7.879, 10.308], [0.726, 1.57, 11.701], [6.86, 3.897, 9.558], [5.638, 8.016, 12.208], [3.89, 1.062, 5.169], [5.192, 7.603, 5.957], [6.155, 1.184, 10.722], [0.963, 4.655, 9.81], [3.242, 5.718, 8.949], [1.64, 5.961, 9.085], [2.062, 2.992, 5.522], [9.553, 6.292, 5.931], [6.739, 4.906, 8.33], [4.602, 10.347, 5.966], [10.162, 10.208, 6.399], [0.714, 2.523, 7.709], [4.682, 3.587, 5.085], [3.867, 2.398, 7.428], [8.298, 9.048, 12.533], [2.232, 1.255, 12.159], [0.279, 1.008, 5.602], [8.938, 2.34, 9.012], [8.507, 8.651, 9.224], [3.622, 2.554, 5.808], [1.351, 7.218, 10.084], [4.862, 1.542, 11.644], [6.978, 8.718, 11.579], [6.201, 0.14, 6.134], [4.479, 6.776, 8.801], [1.335, 7.182, 11.714], [0.596, 1.402, 10.111], [4.22, 1.172, 8.454], [3.21, 0.973, 9.707], [7.399, 4.626, 5.197], [4.439, 8.884, 5.259], [8.222, 4.952, 7.644], [5.248, 6.187, 5.162], [5.692, 1.344, 9.155], [1.017, 6.368, 7.638], [5.783, 4.693, 5.58], [9.318, 7.638, 8.267], [0.601, 5.776, 12.125], [0.167, 4.478, 11.239], [3.658, 9.7, 11.691], [3.488, 0.746, 11.301], [10.176, 0.469, 12.345], [8.778, 4.847, 6.097], [6.516, 10.147, 10.996], [7.301, 9.563, 6.636], [8.658, 9.953, 5.858], [0.489, 3.121, 12.084], [2.91, 7.285, 12.178], [10.303, 7.266, 7.022], [7.462, 2.053, 11.141], [10.142, 0.188, 7.953], [4.367, 7.405, 7.327], [8.146, 3.16, 10.163], [7.586, 9.566, 8.239], [0.325, 8.695, 6.368], [10.347, 1.604, 8.72], [0.586, 2.57, 6.094], [9.09, 4.265, 10.878], [6.732, 8.081, 6.234], [9.504, 9.488, 10.224], [4.302, 7.878, 9.96], [8.774, 9.457, 23.901], [5.275, 6.734, 24.1], [1.775, 8.209, 25.486], [3.404, 8.076, 21.857], [3.516, 1.813, 25.91], [0.021, 0.372, 24.38], [5.268, 4.205, 23.903], [0.021, 5.621, 24.386], [0.177, 0.228, 22.133], [5.277, 8.208, 25.49], [7.204, 5.6, 18.077], [0.03, 5.41, 22.27], [7.022, 0.37, 24.387], [3.56, 5.433, 22.282], [7.02, 1.81, 25.915], [6.839, 0.088, 22.15], [0.025, 9.504, 25.853], [1.772, 6.734, 24.098], [0.017, 10.017, 15.42], [3.563, 1.474, 20.73], [1.771, 1.485, 24.094], [8.571, 7.926, 19.844], [8.769, 2.957, 25.491], [10.228, 1.607, 20.642], [3.57, 0.167, 22.301], [1.976, 5.277, 20.24], [6.871, 6.955, 19.753], [3.49, 2.973, 22.064], [1.769, 2.956, 25.487], [7.028, 9.504, 25.863], [8.287, 3.19, 17.576], [8.237, 5.314, 20.117], [3.524, 7.064, 25.91], [9.969, 3.715, 19.61], [1.754, 3.669, 17.911], [5.2, 4.194, 21.793], [6.94, 1.111, 20.416], [1.713, 9.283, 21.834], [0.021, 1.809, 25.911], [3.522, 5.621, 24.385], [8.774, 6.735, 24.099], [5.215, 9.159, 21.765], [3.483, 6.542, 20.467], [8.771, 1.487, 24.097], [8.917, 4.299, 21.808], [2.55, 7.696, 19.091], [3.527, 9.506, 25.861], [0.026, 7.062, 25.914], [8.249, 2.495, 20.983], [8.803, 8.977, 21.498], [5.28, 9.455, 23.905], [5.272, 1.483, 24.101], [5.472, 2.531, 20.607], [8.776, 8.208, 25.487], [7.022, 5.62, 24.388], [5.049, 10.488, 20.148], [10.327, 8.138, 17.439], [3.522, 0.371, 24.384], [7.012, 4.252, 25.864], [1.778, 9.456, 23.9], [2.324, 10.197, 20.13], [5.269, 2.958, 25.489], [7.018, 4.999, 22.324], [0.148, 8.175, 21.508], [3.572, 9.328, 18.797], [8.763, 4.207, 23.906], [7.026, 7.06, 25.915], [1.769, 4.205, 23.904], [1.702, 4.04, 21.759], [0.014, 4.252, 25.86], [3.518, 4.256, 25.861], [5.233, 5.509, 20.247], [6.014, 3.945, 13.258], [8.234, 5.535, 13.307], [8.856, 4.505, 18.457], [0.301, 6.942, 19.484], [6.935, 0.92, 18.314], [8.963, 0.738, 14.37], [9.893, 5.439, 17.519], [8.397, 2.922, 14.252], [3.366, 1.374, 18.493], [6.117, 0.544, 16.815], [4.731, 6.415, 16.553], [5.002, 8.049, 19.819], [5.406, 1.922, 16.179], [6.662, 7.871, 17.803], [0.32, 1.299, 18.497], [0.875, 8.834, 16.304], [6.877, 7.988, 21.686], [6.994, 4.908, 15.765], [8.787, 0.093, 20.285], [1.715, 2.332, 20.42], [7.222, 10.454, 15.674], [4.907, 9.838, 17.16], [1.394, 7.643, 15.235], [6.87, 7.446, 15.184], [7.41, 4.314, 14.118], [10.468, 2.923, 22.123], [1.801, 2.002, 17.841], [6.395, 6.623, 16.57], [1.805, 1.67, 16.2], [2.266, 9.565, 17.141]]}, "structure_after_r2SCAN": {"cell_angstrom": [10.5, 10.5, 31.0], "elements": "O Si O O Si O O O Si O O O Si Si O O Si O O Si Si Si O O O O O O O Si Si O O Si O Si Si O Si O O O O O O O Si O O Si O Si O Si O Si O O O Si O O O Si O O Si Si O O O O O O Hf O O Hf O Hf O Hf O O Hf O O O O O O Hf O O Hf Hf O O Hf O Hf O O O O O O Hf Hf Hf O Hf O Hf Hf O Hf O O O O Hf O O O Hf Hf O O Hf O O O Hf O O Hf O O O Hf O O O O O Tc Na O Na O O O Tc O O O O O Tc O O O O O O O O Tc O Tc Tc O O", "tags": "111010011110011110000000011011011100110100001000111110100110100100001011222122221211212122112121111122112111112221121122112212211222121112221221111111111111111111111111111111", "positions_angstrom": [[0.427, 8.486, 12.207], [9.72, 9.502, 11.833], [5.984, 6.193, 8.94], [5.727, 4.44, 7.173], [4.112, 8.178, 11.533], [9.86, 3.636, 5.773], [4.069, 10.345, 7.512], [7.556, 7.874, 10.296], [0.725, 1.599, 11.693], [6.86, 3.886, 9.549], [5.617, 8.03, 12.201], [3.89, 1.062, 5.169], [5.192, 7.603, 5.957], [6.141, 1.167, 10.705], [0.946, 4.678, 9.809], [3.238, 5.723, 8.95], [1.637, 5.978, 9.089], [2.062, 2.992, 5.522], [9.553, 6.292, 5.931], [6.739, 4.906, 8.33], [4.602, 10.347, 5.966], [10.162, 10.208, 6.399], [0.714, 2.523, 7.709], [4.682, 3.587, 5.085], [3.867, 2.398, 7.428], [8.274, 9.108, 12.504], [2.225, 1.265, 12.156], [0.279, 1.008, 5.602], [8.931, 2.323, 9.026], [8.507, 8.653, 9.227], [3.622, 2.554, 5.808], [1.339, 7.242, 10.072], [4.864, 1.53, 11.648], [6.971, 8.705, 11.571], [6.201, 0.14, 6.134], [4.479, 6.776, 8.801], [1.307, 7.218, 11.702], [0.62, 1.431, 10.099], [4.22, 1.172, 8.454], [3.216, 0.983, 9.706], [7.399, 4.626, 5.197], [4.439, 8.884, 5.259], [8.222, 4.952, 7.644], [5.248, 6.187, 5.162], [5.694, 1.353, 9.142], [1.017, 6.368, 7.638], [5.783, 4.693, 5.58], [9.318, 7.638, 8.267], [0.555, 5.818, 12.109], [0.153, 4.504, 11.236], [3.635, 9.702, 11.671], [3.478, 0.75, 11.3], [10.136, 0.53, 12.304], [8.778, 4.847, 6.097], [6.493, 10.129, 10.963], [7.301, 9.563, 6.636], [8.658, 9.953, 5.858], [0.499, 3.152, 12.074], [2.881, 7.299, 12.169], [10.303, 7.266, 7.022], [7.444, 2.043, 11.156], [10.142, 0.188, 7.953], [4.367, 7.405, 7.327], [8.139, 3.152, 10.169], [7.586, 9.566, 8.239], [0.325, 8.695, 6.368], [10.347, 1.604, 8.72], [0.586, 2.57, 6.094], [9.073, 4.257, 10.89], [6.732, 8.081, 6.234], [9.492, 9.506, 10.216], [4.298, 7.882, 9.954], [7.698, 10.048, 23.45], [4.198, 7.326, 23.649], [0.699, 8.8, 25.035], [2.346, 8.681, 21.396], [2.44, 2.404, 25.459], [-1.055, 0.963, 23.929], [4.192, 4.796, 23.452], [-1.055, 6.212, 23.936], [-0.883, 0.825, 21.683], [4.2, 8.799, 25.039], [6.114, 6.304, 17.505], [-1.079, 5.995, 21.788], [5.946, 0.962, 23.936], [2.498, 6.045, 21.824], [5.944, 2.401, 25.464], [5.767, 0.7, 21.714], [-1.052, 10.095, 25.402], [0.696, 7.325, 23.647], [-1.055, 10.486, 15.047], [2.512, 2.087, 20.277], [0.695, 2.076, 23.643], [7.56, 8.366, 19.531], [7.692, 3.548, 25.04], [9.184, 2.162, 20.176], [2.501, 0.779, 21.849], [0.914, 5.875, 19.792], [5.796, 7.557, 19.302], [2.424, 3.587, 21.608], [0.693, 3.548, 25.036], [5.952, 10.095, 25.412], [7.171, 3.926, 16.992], [7.081, 5.782, 19.594], [2.448, 7.656, 25.459], [8.958, 4.254, 19.01], [0.713, 4.26, 17.422], [4.129, 4.802, 21.347], [5.89, 1.694, 19.966], [0.669, 9.89, 21.387], [-1.055, 2.401, 25.46], [2.446, 6.212, 23.934], [7.697, 7.326, 23.648], [4.148, 9.766, 21.325], [2.43, 7.14, 20.001], [7.695, 2.079, 23.647], [7.822, 4.874, 21.372], [1.515, 8.299, 18.609], [2.45, 10.098, 25.41], [-1.05, 7.653, 25.463], [7.225, 3.079, 20.455], [7.754, 9.548, 21.09], [4.204, 10.046, 23.454], [4.196, 2.075, 23.65], [4.436, 3.116, 20.219], [7.699, 8.799, 25.037], [5.945, 6.211, 23.937], [4.002, 11.086, 19.689], [9.237, 9.024, 17.374], [2.445, 0.962, 23.933], [5.936, 4.844, 25.413], [0.702, 10.047, 23.449], [1.289, 10.794, 19.675], [4.192, 3.55, 25.038], [5.946, 5.621, 21.865], [-0.886, 8.771, 21.116], [2.529, 9.943, 18.34], [7.687, 4.798, 23.455], [5.95, 7.652, 25.464], [0.693, 4.797, 23.453], [0.633, 4.629, 21.302], [-1.062, 4.844, 25.41], [2.441, 4.847, 25.41], [4.177, 6.103, 19.784], [5.548, 4.828, 12.456], [7.898, 6.183, 12.881], [7.824, 5.105, 17.989], [-0.735, 7.5, 19.122], [5.887, 1.642, 17.843], [8.11, 1.35, 13.79], [8.777, 6.181, 17.111], [7.588, 3.601, 13.871], [2.326, 2.01, 18.041], [5.071, 1.242, 16.349], [4.254, 7.628, 15.515], [3.956, 8.641, 19.356], [4.294, 2.592, 15.744], [5.812, 8.71, 17.439], [-0.697, 1.876, 18.018], [-0.236, 9.426, 16.096], [5.792, 8.598, 21.238], [6.163, 5.763, 15.057], [7.716, 0.632, 19.84], [0.654, 2.918, 19.988], [6.185, 11.212, 15.188], [3.906, 10.496, 16.705], [0.191, 8.034, 15.262], [6.875, 8.257, 15.005], [6.801, 5.088, 13.55], [9.384, 3.518, 21.627], [0.767, 2.595, 17.336], [5.823, 7.55, 16.102], [0.777, 2.261, 15.696], [1.224, 10.236, 16.723]]}, "run_times": ["melt and quench of 2 cells with the learned potential PET-MAD, 64 runs (174 atoms): 2,402 to 5,936 s each on 4 vCPUs (AMD EPYC, Intel Xeon).", "r²SCAN relaxation, 128 runs (174 atoms): 200 to 1,229 s each on 16 vCPUs (AMD EPYC, Intel Xeon).", "HSE06 single point, 3 runs (174 atoms): 1,116 to 1,695 s each on 16 vCPUs (Intel Xeon)."]}